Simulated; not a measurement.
{"formula": "Y5Te6", "space_group": "C2/m", "property": "orbital make-up of the electronic states", "method": {"name": "r²SCAN+rVV10, with Löwdin's projections of the states", "program": "our DFT code", "known_error": "In our tests on 61 crystals, our DFT code and VASP agreed within 0.05 eV on a centre and 1 point on a share nine times in ten, but another choice of orbitals often changes a share by 10 to 60% of itself, and typically moves a centre by 0.1 eV, or by 0.3 for an early metal's d and 0.7 for a metal's p."}, "notes": ["Our DFT code projects the states on free atoms' orbitals, made orthogonal by Löwdin's method, and our own script averages over energy, so counts and shares are approximate.", "A shell's centre is the mean energy of the middle 80% of its filled states, over all its element's atoms, and its marks are the means around their 10% and 90% points. Its count includes its share of the bonds, so a formally empty shell has one too.", "Energies are from the Fermi level, and states are counted down to −17 eV. A shell may have gaps between its marks, so its centre is a mean and needn't be a level. Weight in a distant band can pull a mark far out, and the centre too.", "Densities of states are of both spins, and are converged to about 5%, except beside narrow peaks and in dips. Those at the Fermi level are averaged over about 0.1 eV, so beside a steep edge they take in its tail.", "The rest of the states lies in shells that aren't named, such as most elements' outer s, or in no orbital, as between the atoms. Most metals' empty p shells aren't projected on, so their neighbours' counts and shares take in part of that weight.", "The d shell of Y is wide enough to take in part of the neighbours' states, so its weight in the filled states and at the Fermi level can be too high.", "These states are calculated without spin–orbit coupling, which would split Te 5p."], "structure": {"cell": {"a": 7.476, "b": 12.916, "c": 7.481, "beta": 109.54}, "sites": [["Y", "2a", 0, 0, 0], ["Y", "4g", 0, 0.3312, 0], ["Y", "4h", 0, 0.1643, 0.5], ["Te", "4i", 0.2582, 0, 0.7452], ["Te", "8j", 0.2423, 0.338, 0.7432]], "relaxed_in": "r²SCAN+rVV10", "starting_structure": "a calculated one from the Alexandria database"}, "values": {"filled_shells": {"Y 4d": {"electrons_per_atom": 2.1, "centre_eV": null, "lower_mark_eV": null, "upper_mark_eV": -0.3}, "Te 5s": {"electrons_per_atom": 1.7, "centre_eV": -12.41, "lower_mark_eV": -12.8, "upper_mark_eV": -11.9}, "Te 5p": {"electrons_per_atom": 4.5, "centre_eV": -4.04, "lower_mark_eV": -5.3, "upper_mark_eV": -2.8}}, "states_at_the_fermi_level_per_eV_per_atom": 0.44, "mean_states_per_eV_per_atom_in_ranges_from_the_fermi_level": {"−1.5 to 0 eV": 0.18, "−0.3 to 0 eV": 0.4, "0 to 0.3 eV": 0.48, "0 to 1.5 eV": 0.72}, "shares_at_the_fermi_level_percent": {"Y 4d": 84, "Te 5p": 10, "the rest": 6}, "states_at_the_fermi_level_per_eV_per_atom_of_its_element": {"Y 4d": 0.81, "Te 5s": 0.004, "Te 5p": 0.082}}, "ground_state": {"method": "r²SCAN+rVV10", "program": "our DFT code", "energy_above_hull_meV_per_atom": 0, "magnetic_order": "none"}, "notes_on_the_results": {"notes": ["Part of Y 4d lies far down, among the s bands, which pull its lower mark down to −9.4 eV, and can pull its centre too, which comes out at −3.57 eV, so neither is given as a value.", "Within 1.5 eV of the Fermi level the density of states, per eV and atom and averaged over about 0.1 eV, is highest (1.15) at +1.35 eV. Unaveraged, it is under 0.002, as in a gap or a very light band, from about −1.92 to −1.27 eV."]}, "run_times": {"this_property": ["Our DFT code, r²SCAN+rVV10 single point with density of states (11 atoms, 180 k-points, 1,210-point k-mesh for the density of states): 42 s on 16 vCPUs (AMD EPYC)."]}}